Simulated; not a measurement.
{"formula": "AgInGe2O6", "space_group": "C2/c", "property": "electric field gradients and quadrupole couplings", "method": {"name": "r²SCAN", "program": "dft", "known_error": "In our tests on 74 crystals, 83 quadrupole couplings of various elements lay typically 10% from the measured ones, and within 25% four times in five, though small ones can be far off."}, "notes": ["The gradients are for atoms at rest. Vzz is the tensor's principal value of largest size. A coupling is the size of eQVzz/h, for the isotope's tabulated quadrupole moment Q (Stone, IAEA, INDC(NDS)-0833, 2021). A site's number counts its element's sites in the structure's order.", "Spin–orbit coupling is left out, which can move the gradients at and beside In. In our tests it moved some heavy elements' by next to nothing, and Bi's in Bi₂Se₃ by over half.", "The remaining notes are on the crystal's structure and ground state.", "r²SCAN puts Cu's and Ag's filled d levels too high, so such a compound's gap is typically 0.8 to 1.5 eV too narrow, and can close."], "caution": "Some of these results are doubtful; see the notes after them.", "structure": {"cell": {"a": 10.137, "b": 10.049, "c": 5.18, "beta": 98.53}, "sites": [["Ag", "4e", 0, 0.0763, 0.25], ["In", "4e", 0, 0.7227, 0.25], ["Ge", "8f", 0.1988, 0.4085, 0.279], ["O", "8f", 0.109, 0.2827, 0.115], ["O", "8f", 0.1317, 0.119, 0.6652], ["O", "8f", 0.1484, 0.4395, 0.5965]], "relaxed_in": "r²SCAN", "starting_structure": "a calculated one from the Alexandria database"}, "values": {"sites": {"Ag": {"Vzz_1e21_V_per_m2": 7.63, "asymmetry": 0.03}, "In": {"Vzz_1e21_V_per_m2": -18.9, "asymmetry": 0.12, "Vzz_axis": "towards a neighbouring O", "isotope": "115In", "quadrupole_coupling_size_MHz": 352, "highest_NQR_line_MHz": 58.6}, "Ge": {"Vzz_1e21_V_per_m2": -10.4, "asymmetry": 0.84, "isotope": "73Ge", "quadrupole_coupling_size_MHz": 49.4, "highest_NQR_line_MHz": 7.74}, "O1": {"Vzz_1e21_V_per_m2": 11.5, "asymmetry": 0.72, "isotope": "17O", "quadrupole_coupling_size_MHz": 7.1, "highest_NQR_line_MHz": 1.97}, "O2": {"Vzz_1e21_V_per_m2": 10.5, "asymmetry": 0.35, "isotope": "17O", "quadrupole_coupling_size_MHz": 6.53, "highest_NQR_line_MHz": 1.91}, "O3": {"Vzz_1e21_V_per_m2": -11.3, "asymmetry": 0.73, "isotope": "17O", "quadrupole_coupling_size_MHz": 6.99, "highest_NQR_line_MHz": 1.93}}}, "ground_state": {"method": "r²SCAN", "program": "dft", "energy_above_hull_meV_per_atom": 90, "magnetic_order": "none"}, "notes_on_the_results": {"notes": ["By Löwdin's projections, In's p orbital along the axis of Vzz holds 0.40 electrons, and the two across it 0.37 each on average. These counts move charge from anions to cations, so they compare only between sites with like neighbours, and to about 0.03 electron. In our tests an imbalance of under 0.2 electron followed the gradient poorly.", "Where the asymmetry is near 1, Vzz's sign and axis say little."]}, "run_times": {"this_property": ["r²SCAN single point with electric field gradients (20 atoms, 144 k-points): 10 s on 16 vCPUs (AMD EPYC).", "r²SCAN single point (20 atoms, 144 k-points): 9 s on 16 vCPUs (AMD EPYC).", "Together these used 5.1 vCPU-minutes."]}}